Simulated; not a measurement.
{"formula": "Ga2AlN3", "space_group": "Imm2", "property": "relaxed structure and formation energy", "method": {"name": "r²SCAN", "program": "dft", "known_error": "On compounds other than oxides and halides in our tests, it missed measured formation enthalpies by 0.06 eV per atom and volumes by 1.6% on average. Its competing phases and elements may have used any of our builds. Put on one zero, their energies agreed within 0.13 meV per atom in nine of ten, but about one magnetic run in fifty ended in another state."}, "notes": ["A learned potential took the relaxation's first steps, and DFT finished it. No distortion of lower symmetry was looked for, except any that an order of spins or orbitals brings, so the crystal may be unstable against one.", "The hull is built from a list of measured and predicted phases of these elements, in the same method. Most of those were relaxed by a learned potential and then loosely by DFT, which in a few left the potential's cell as it was.", "A label such as N1 counts that element's sites, in the structure's order.", "The formation energy is relative to α-Ga, fcc Al and N₂ molecules.", "Our list of phases has no other structure of this formula, so none was compared.", "The gap in r²SCAN is typically 20 to 30% too narrow, by our tests."], "structure": {"cell": {"a": 3.151, "b": 9.453, "c": 4.451}, "sites": [["Ga", "4d", 0, 0.3341, 0], ["Al", "2a", 0, 0, 0.0011], ["N", "2b", 0, 0.5, 0.7377], ["N", "4d", 0, 0.1627, 0.7565]], "relaxed_in": "r²SCAN", "before_relaxation": {"source": "a calculated one from the Alexandria database", "space_group": "Imm2", "cell": {"a": 3.18, "b": 9.541, "c": 4.493}, "sites": [["Ga", "4d", 0, 0.3342, 0], ["Al", "2a", 0, 0, 0.001], ["N", "2b", 0, 0.5, 0.7369], ["N", "4d", 0, 0.1625, 0.7569]]}}, "values": {"formation_energy_eV_per_atom": -0.967, "energy_above_hull_meV_per_atom": 13, "cohesive_energy_eV_per_atom": 4.91, "band_gap_eV": 2.96, "gap_is_direct": true, "least_direct_gap_eV": 2.96, "density_g_per_cm3": 5.22, "volume_Å3_per_atom": 11.05, "magnetic_order": "none", "dimensions_of_bonding": 3, "is_polar": true, "nearest_neighbours_Å": {"Al–N": 1.88, "Ga–N": 1.95}, "neighbours": {"Ga": "4 N at 1.95 Å [GaN₄ tetrahedron]", "Al": "4 N (2 at 1.88 and 2 at 1.90 Å) [AlN₄ tetrahedron]", "N1": "2 Al at 1.90 Å and 2 Ga at 1.95 Å", "N2": "1 Al at 1.88 Å and 3 Ga at 1.95 Å"}, "shortest_distances_of_other_pairs_Å": {"Ga–Ga": 3.14, "Ga–Al": 3.14, "Al–Al": 3.15}, "lowest_mixture_of_other_formulas": [{"formula": "GaN", "space_group": "P6_3mc", "share_of_atoms": 0.667, "formation_energy_eV_per_atom": -0.653, "structure_is_from": "the Materials Project"}, {"formula": "AlN", "space_group": "P6_3mc", "share_of_atoms": 0.333, "formation_energy_eV_per_atom": -1.631, "structure_is_from": "the Materials Project"}], "energy_above_that_mixture_meV_per_atom": 13}, "measured": ["Measured on AlGa2N3 (alloy, P63mc): band gap 4.09 eV (film, photoluminescence peak)."], "notes_on_the_results": {"notes": ["Through its 4 N, Ga shares corners with 7 Ga (Ga–N–Ga 107 to 108°) and 5 Al. Through its 4 N, Al shares corners with 10 Ga and 2 Al (Al–N–Al 112°).", "The relaxed crystal is itself among the listed phases, one from Alexandria.", "No moments survive from a start with parallel spins.", "The band gap is direct, at Γ."]}, "run_times": {"relaxation_and_ground_state": ["The learned potential PET-MAD, first guess at the structure, which DFT may not use (6 atoms): 11 s on 4 vCPUs (Intel Xeon).", "r²SCAN single point, 2 runs (6 atoms): 5 s (540 k-points) and 7 s (135 k-points, spin-polarised) on 4 vCPUs.", "r²SCAN relaxation (6 atoms, 135 k-points, 4 steps): 5 s on 4 vCPUs (Intel Xeon 6975P-C).", "r²SCAN single point with band energies, 2 runs (6 atoms, 135 k-points): 4 s (bands at 4 k-points) and 9 s (bands at 162 k-points) on 4 vCPUs (Intel Xeon 6975P-C).", "Together these used 2.7 vCPU-minutes."]}}